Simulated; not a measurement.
{"formula": "HgIn2PaBr6", "space_group": "C2", "property": "band gap", "method": {"name": "HSE06, without phonons or spin–orbit coupling", "program": "dft", "known_error": "We have no test on such magnets, and in our tests on four magnetic dioxides of actinides HSE06 missed the measured gap by 0.3 eV on average."}, "notes": ["The least direct gap is taken within one spin.", "Spin–orbit coupling, which is left out, splits the 5f bands of protactinium, and may change this gap markedly.", "HSE06's band edges were sought on its k-mesh, at points where the ground state's bands lie at or near their edges, and where its own levels pointed to a narrower gap. So a place that symmetry doesn't fix is usually taken from those bands, and is only rough.", "HSE06 with spin–orbit coupling isn't set up here for magnets.", "Coordinates of k are in the reciprocal axes of the conventional cell.", "The remaining notes are on the crystal's structure and ground state.", "Few compounds of Pa have been made, so a missing competing phase is likelier than usual.", "A partly filled 5f shell has several states in r²SCAN, and a calculation can end in one that is up to 0.1 eV per atom above the lowest, with another gap and another ranking of the magnetic orders.", "r²SCAN puts the filled 5f levels of protactinium too high and the empty ones too low, so the real gap may be much wider than r²SCAN's, as it was by 1.5 to 2 eV in our tests of three dioxides.", "The ground state's two gaps alone don't show whether spin–orbit coupling has inverted the bands.", "r²SCAN+rVV10 can choose the wrong magnetic order, or give one to a crystal that really has none."], "caution": "The crystal's structure or ground state is in some doubt; see the notes after the results.", "structure": {"cell": {"a": 8.201, "b": 11.086, "c": 7.38, "beta": 105.13}, "sites": [["Hg", "2a", 0, 0, 0], ["In", "4c", 0.1797, 0.5002, 0.039], ["Pa", "2b", 0, 0.7494, 0.5], ["Br", "2b", 0, 0.5002, 0.5], ["Br", "2b", 0, 0.9992, 0.5], ["Br", "4c", 0.188, 0.2587, 0.2233], ["Br", "4c", 0.1893, 0.7408, 0.231]], "relaxed_in": "r²SCAN+rVV10", "starting_structure": "a calculated one from the Alexandria database"}, "values": {"band_gap_eV": 0.53, "gap_type": "indirect", "valence_top_at": "zone-boundary point k = (0.5, 0.5, 0)", "conduction_bottom_at": "near k = (0.51, 0.02, −0.3)", "least_direct_gap_eV": 0.6, "least_direct_gap_at": "zone-boundary point k = (0.5, 0.5, 0)", "band_gap_with_spin_orbit_eV": null}, "ground_state": {"method": "r²SCAN+rVV10", "program": "dft", "energy_above_hull_meV_per_atom": 36, "band_gap_eV": 0.34, "band_gap_with_spin_orbit_eV": 0.27, "magnetic_order": "ferromagnetic", "kind_of_order_is_decided_in_this_method": false}, "notes_on_the_results": {"notes": ["Both edges belong to the majority spin.", "The remaining notes are on the crystal's structure and ground state.", "The crystal's relaxation began in space group P1 with 10 atoms in the primitive cell, and ended within 0.03 Å of the higher symmetry of space group C2.", "The ground state's moments on protactinium are the spins alone, without the orbital moments that spin–orbit coupling brings. The real moments on protactinium, and their order, may be quite different, or they may vanish.", "The magnetic order is undecided, since the lowest states are too close to rank with confidence.", "An earlier run with moments ended about 12 meV per atom below the ground state that is given, in a state of the electrons that the final runs didn't find again. So the crystal's energy is probably too high by about that, and the differences between its magnetic orders are in doubt."]}, "run_times": {"this_property": ["HSE06 single point with band energies, 2 runs (10 atoms, 3×3×3 k-mesh, bands at 10 k-points, spin-polarised): 6.3 to 7.2 min each on 16 vCPUs (Intel Xeon).", "PBEsol+U single point, 2 runs (10 atoms, 8 k-points, spin-polarised): 14 to 56 s each on 4 vCPUs (Intel Xeon).", "PBEsol+U search for the lowest filling of the orbitals (10 atoms, 8 k-points, spin-polarised, light settings): 83 s on 4 vCPUs (AMD EPYC).", "Together these used 3.8 vCPU-hours."]}}